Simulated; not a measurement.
{"formula": "La2Ti2O7", "space_group": "Cmc2_1", "property": "vacancy", "of": {"defect": "La vacancy", "charge": 0}, "method": {"name": "r²SCAN supercell, relaxed in a fixed cell", "program": "dft", "known_error": "In 25 pure metals the vacancy's energy was 0.3 eV from the measured one on average and up to 1.1 eV off, and five vacancies other than O's in compounds with a gap were 0.2 to 1.1 eV too low; no alloy or metallic compound was checked, and of magnetic compounds only two oxides, whose O vacancies were 0.3 and 0.9 eV too high."}, "notes": ["Only the neutral defect was calculated, though in a crystal with a gap a charged one may cost less.", "An element's sites are numbered in the order in which the structure lists them.", "The remaining notes are on the crystal's structure and ground state.", "A real form can lie above another if it is made at high pressure or temperature. DFT can also misrank two forms, as r²SCAN puts rutile above anatase, and hcp Co above bcc.", "In a wide-gap oxide of Ti, V, Nb, Ta, Mo or W, the gap in r²SCAN is typically 0 to 15% below the measured edge of absorption, by our tests."], "caution": "The crystal's structure or ground state is in some doubt; see the notes after the results.", "values": {"formation_energy_with_its_atom_put_in_its_element_eV": null, "element_as": null, "change_of_net_moment_muB": null}, "structure": {"cell": {"a": 3.909, "b": 25.591, "c": 5.581}, "sites": [["La", "4a", 0, 0.0525, 0], ["La", "4a", 0, 0.2022, 0.4169], ["Ti", "4a", 0, 0.337, 0.458], ["Ti", "4a", 0, 0.4392, 0.9972], ["O", "4a", 0, 0.0497, 0.527], ["O", "4a", 0, 0.1536, 0.9998], ["O", "4a", 0, 0.2805, 0.6734], ["O", "4a", 0, 0.2975, 0.1935], ["O", "4a", 0, 0.383, 0.8089], ["O", "4a", 0, 0.4077, 0.3166], ["O", "4a", 0, 0.4889, 0.7369]], "relaxed_in": "r²SCAN", "starting_structure": "a measured one from the Crystallography Open Database"}, "ground_state": {"method": "r²SCAN", "program": "dft", "energy_above_hull_meV_per_atom": 7, "magnetic_order": "none"}, "notes_on_the_results": {"notes": ["Its energy isn't settled. Of the 84 atoms over 5.0 Å away, it moves 1 by more than the 0.5 Å that is allowed. The largest such move is La's 0.50 Å, so the supercell may be too small for it, or the crystal unstable. In a supercell of 132 atoms that repeats every 11.2 Å, the calculation gave 13.28 eV for the vacancy on La1, against double hcp La (space group P6_3/mmc). The cell's net moment changed by 1.00 μB. A lone vacancy's energy in this crystal may be very different, so nothing here counts as a value. A learned potential (PET-OMat) gave DFT its first guess. Eight further starting structures for DFT, on one of the sites, had a new bond between two of the vacancy's anions, or one anion moved into the empty site. One of the first kind gave the lowest form. Such a starting structure might lower another site too.", "The remaining notes are on the crystal's structure and ground state.", "The crystal lies 7 meV per atom above another structure of this formula, a measured one (COD 1001022) in space group P2_1."]}, "run_times": {"this_property": ["The learned potential PET-OMat, relaxations of a supercell with a vacancy (131 atoms, 2 defect positions): 3.8 min on 16 vCPUs (AMD EPYC).", "r²SCAN relaxation in a fixed cell, 19 runs (6 k-points): from 94 s (132 atoms, 8 steps) to 5.3 min (131 atoms, spin-polarised, 14 steps) on 16 vCPUs, summing to 54 min.", "r²SCAN single point, 25 runs: from 11 s (22 atoms, 96 k-points) to 5.0 min (131 atoms, 6 k-points, spin-polarised) on 16 vCPUs, summing to 50 min.", "r²SCAN single point (22 atoms, 36 k-points): 38 s on 4 vCPUs (Intel Xeon).", "Together these used 29 vCPU-hours.", "Its runs, timed or not, include those on the perfect crystal, but not any shared ones behind its element's energy."]}}